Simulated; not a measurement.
{"formula": "Ti8InSb2", "space_group": "C2/m", "property": "altermagnetism and spin splitting", "method": {"name": "r²SCAN", "program": "dft", "known_error": "Its classing of a given order agreed with a second analysis for all 137 antiferromagnets in our tests, so it is as sure as the calculated order and structure."}, "notes": ["The values leave out spin–orbit coupling.", "The remaining notes are on the crystal's structure and ground state.", "r²SCAN can give a metal moments that are too large, or that the real one lacks, and can choose the wrong order."], "caution": "The crystal's structure or ground state is in some doubt; see the notes after the results.", "structure": {"cell": {"a": 15.994, "b": 3.843, "c": 7.138, "beta": 110.97}, "sites": [["Ti", "4i", 0.0804, 0, 0.4523], ["Ti", "4i", 0.1762, 0, 0.9245], ["Ti", "4i", 0.3532, 0, 0.7825], ["Ti", "4i", 0.4572, 0, 0.2587], ["In", "2a", 0, 0, 0], ["Sb", "4i", 0.2924, 0, 0.3342]], "relaxed_in": "r²SCAN", "starting_structure": "a calculated one from the Alexandria database"}, "values": {"is_altermagnet": false, "largest_spin_moment_within_a_sphere_μB": 1.03}, "ground_state": {"method": "r²SCAN", "program": "dft", "energy_above_hull_meV_per_atom": 54, "magnetic_order": "antiferromagnetic"}, "notes_on_the_results": {"notes": ["In the calculated order, spins are opposed in all of the Ti3–Ti4 pairs at 3.15 Å and in all at 3.21 Å. An element's sites are numbered as they come in the structure. The real crystal's pattern can be another.", "It isn't an altermagnet, since a translation takes one spin's atoms to the other's, which makes the two spins' bands the same at every k-point. None of the orders that were searched is one.", "The remaining notes are on the crystal's structure and ground state.", "In its magnetic order, a distortion shifts atoms by up to 0.01 Å, which is averaged out in the structure that is given."]}}